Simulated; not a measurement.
{"formula": "Pt", "space_group": "Fm-3m", "property": "relaxed structure and ground state", "method": {"name": "AM05", "program": "VASP 6.6.1", "in_general": "The crystal is relaxed with density functional theory in VASP, a plane-wave PAW code, using AM05, a GGA functional, with spin. DFT starts from a learned potential's guess (PET-MAD or PET-OMat) where that lies near the starting structure, and from the starting structure too where the guess goes far. A few collinear magnetic orders are tried wherever a moment survives, and the relaxation keeps the starting symmetry unless such an order lowers it. All this is at 0 K, for perfectly ordered crystals, without zero-point energy, spin–orbit coupling, a Hubbard U or long-range dispersion forces. VASP gives the energies, forces and stresses, and our own optimiser moves the atoms and the cell, with the stress corrected for the finite cutoff."}, "structure": {"cell": {"a": 3.908}, "sites": [["Pt", "4a", 0, 0, 0]], "relaxed_in": "AM05", "starting_structure": "a measured one from the Crystallography Open Database", "before_relaxation": {"space_group": "Fm-3m", "cell": {"a": 3.922}, "sites": [["Pt", "4a", 0, 0, 0]]}}, "values": {"volume_Å3_per_atom": 14.93, "density_g_per_cm3": 21.7, "formation_energy_eV_per_atom": 0.0, "band_gap_eV": 0.0, "magnetic_order": "none"}, "measured": ["Measured at an unlisted temperature: a = 3.922 Å (Ochi et al., Inorganic Chemistry, 2013; COD 4334349). The relaxed volume is 1.1% smaller."], "notes_on_the_results": {"notes": ["Relaxed Pt: space group Fm-3m, 1 atom in the primitive cell, 14.93 Å³ per atom, 21.70 g/cm³", "Neighbours: Pt has 12 Pt at 2.76 Å [cuboctahedron].", "Formation energy: 0.000 eV per atom, from fcc Pt (space group Fm-3m).", "Magnetism: no moments. No lower state came from starting with parallel or opposed spins. The first, coarse run had moments, which died in the relaxation.", "Band gap (AM05): none, so it is a metal. The density of states at the Fermi level, averaged over about 0.1 eV, is 1.91 per eV per atom."]}, "run_times": {"this_calculation": ["VASP, AM05 single point, 5 runs (light settings): from 8 s (1 atom, 14×14×14 k-mesh) to 19 s (2 atoms, 1,372 k-points, spin-polarised) on 16 vCPUs, summing to 69 s.", "The learned potential PET-OMat, finite-difference Hessian to precondition DFT's relaxation, 3 runs (1 atom): 9 s each on 4 vCPUs (AMD EPYC), summing to 27 s.", "VASP, AM05 relaxation, 3 runs (1 atom, 3 steps): from 25 s (14×14×14 k-mesh, spin-polarised) to 36 s (19×19×19 k-mesh) on 16 vCPUs (AMD EPYC), summing to 92 s.", "VASP, AM05 single point with band energies (1 atom, 14×14×14 k-mesh, bands at 232 k-points): 16 s on 16 vCPUs (AMD EPYC).", "Together these used 49 vCPU-minutes."]}}